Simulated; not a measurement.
{"film": "ScSi", "face": "ScSi(010)", "precursor": "ScCp2Cl", "co_reactants": ["SiH3Cl"], "abbreviations": {"CpH": "cyclopentadiene, C5H6", "Cp": "cyclopentadienyl, C5H5"}, "about": "A calculated cycle of thermal atomic layer deposition (ALD), in growth on one face of the film itself, so it says nothing of nucleation on another material. Its values are calculated, and use a measurement only where they say so. The precursor and the process may never have been tried, and volatility wasn't calculated. * marks an adsorbed species, (g) a gas and (s) a solid. Formulas show which atoms are joined, and no multiple bonds.", "caveat": "In rev-vdW-DF2's tests of this slab with Cl, CO and an adatom, a finer k-mesh than the energies' moved an energy of adsorption by up to 0.01 eV (0.6%), a wider cell (where the site was the same) by 0.007 eV (0.3%), and more held layers by 0.02 eV (1.1%), where the percentages are of those energies' mean size. Its low work function can bring the program's warning of density in the vacuum, but 7.5 Å more vacuum moved the energies of HN(CH₃)₂, CH₃ and Br by at most 0.001 eV (0.1% of their binding).", "series": ["Thermal ALD on ScSi(010) with SiH3Cl, in which the metal's precursor changes", "Thermal ALD on ScSi(010) from ScCp2Cl, in which the co-reactant changes", "Thermal ALD from ScCp2Cl and SiH3Cl, in which the film or its face changes"], "conditions": "ScCp2Cl at 10 Pa for 2 s, then SiH3Cl at 100 Pa for 10 s, each followed by 5 s in vacuum. Single ScCp2Cl units are in equilibrium with larger molecules, which are taken to land as such units with no barrier.", "method": {"slab": "The slab was cut from the crystal at rev-vdW-DF2's lattice (a = 3.975, b = 9.870, c = 3.658 Å), and is 7.6 Å thick, with its lowest 50% of atoms held and Sc and Si outermost. In rev-vdW-DF2 it had the lowest surface energy of 26 endings of 9 low-index faces that aren't polar, each in its smallest cell, at chemical potentials midway between those of the film's equilibria with its two neighbouring solids.", "dft": "Plane-wave PAW DFT in our DFT code. Each adsorbed fragment and each step was calculated alone on a slab about 11 to 14 Å wide. Learned potentials proposed poses and paths, and rev-vdW-DF2 gave the structures and the adsorbates' harmonic vibrations. r²SCAN+rVV10, optB88-vdW and RPBE are single points on those. optB88-vdW is close kin to rev-vdW-DF2, so their agreement shows little. RPBE has no dispersion, and can leave a molecule unbound on those structures, which acts as a false barrier to its landing, so its kinetics means little for bulky precursors.", "network": "The steps were listed by rule: the loss of each ligand, the scissions of small fragments, chosen transfers of H and of ligands, and the ways to volatile products. A step outside that list may be faster. A metal complex or silane that any of our cycles doses is taken only in the pose in which it lands, even where a step makes it on the face. Some have a form that is lower by 0.2 to about 2 eV, so such a step can be far too slow. A larger ligand breaks down only by the one or two routes that a rough search with the learned potential PET-MAD found easiest, and takes H in one order. That choice matters: for one Ru precursor, adding other cycles' carbon fragments cut the growth 7 to 600 times, and the precursor's own deposition thousands of times.", "rates": "Harmonic transition-state theory, on the adsorbates' own modes less a saddle's lowest, with those under 50 cm⁻¹ raised to that, and ideal gases with their full entropy. There's no tunnelling, and equivalent paths count once. Diffusion and a molecule's landing in its adsorbed state are assumed to have no barrier. An atom joins or leaves a solid, with no barrier, as a bare adatom. On a flat face a lone one usually lies well above the solid, so the last ligand may leave more easily at a real step or island. A metal atom can also do so with one of the face's O, as at a kink, and in a further run with one halogen. Either can give etching, which may or may not be real. Where DFT's layers of a compound film's own elements, or of Al or Zn, gather into islands, atoms also pass straight between those and the solids, which can speed etching as well as growth, though a step's values are a lone adatom's. Other atoms first have to leave theirs.", "simulation": "Our own mean-field rate equations, with 15 sites a nm² and nothing fitted to measurements, ran from the clean face for up to 100 cycles. Residues can go on building up for thousands, so even a growth that isn't marked as still changing may later fall, or stop. By-products never return, one with a metal, Si or B but no C or H leaves no faster than its vapour pressure in that functional allows (where it isn't also a reactant, and the calculated solids and 100 Pa of O2 can make it up; RPBE's is often many powers of ten above the others', and can give false etching), and the face keeps its structure. In a cycle, residues stay on top and block the face, and a solid that their chemical potentials favour is only noted. The precursor was also run by itself, on the steps that all its cycles on this face share, and once more with its metal's carbides, nitrides, oxides and phosphides free to grow and one atomic layer of the film within reach. Any carbon of its own can also become graphite, with no barrier, in a third such run, and in no other. In those three its own O, and its N except on a nitride, are crowded as its other fragments are. No other solid has a surface of its own, so the model can miss the growth of an oxide that ends a real window. The cycles ended sooner only where they repeated exactly, or were very slow to integrate. Any others are marked as still changing if their deposit varied by over 5% plus 0.005 atoms a nm² in the last 30, unless they swing. A swing's mean can depend on the time steps. The metal and each calculated compound of the film's two elements can grow, with no barrier to nucleation or to mixing, though a bare metal atom reaches a compound only through its pure solid, and one atomic layer of the earlier film can react in each cycle, or in the whole of a reactant's run by itself. Many windows rest on that depth. Si or B that nothing takes up stays adsorbed, so its dose limits itself by assumption. Bare foreign adatoms that are under 1e-20 a site name no solid, unless the face also holds islands of them, or bare carbon chains.", "crowding": "A fragment's binding weakens as in DFT's layers of it, or of one with the same two or more atoms other than H, and steeply beyond the densest, which a small cell can make too sharp for a large ligand. Any other, and NH3, is raised by the layer's spreading pressure times its van der Waals footprint, and if it's volatile by at most its binding. Any attraction in DFT's layers is left out, unless single atoms gather into islands. A gas with a calculated vapour pressure counts as volatile above 1e-4 Pa, a sharp switch that can itself start or stop the growth. Only this cycle's own layers lend their curves, so another cycle on this face may crowd the same fragment differently. A molecule that may lie on top of the layer takes almost no room, so one that evaporates slowly can pile up past a layer. A metal complex's saddle is raised as its reactants are, and any other by the mean of its two sides. There are no hydrogen bonds between unlike species, so NH3 and H2O are hindered too much. In 5678 of our rev-vdW-DF2 calculations of a fragment or a saddle in a layer of another, made after this rule was chosen, the mean rise was 0.52 eV, and 0.80 eV by this rule, whose mean error was 0.50 eV (77% of the rises' mean size). 40% of those layers were of O, CO, Cl or F, and 75% on pure metals. A full layer can jam, since a step's products need their whole size in it, which can give a false lack of growth. Growth can be very sensitive to those sizes: making one residue 7% smaller cut one cycle's a hundredfold, and giving fragments that differ only in H their own sizes, in place of one, moved some onsets by over 200 K, in several functionals alike. The model also assumes that H crowds only H, that bare metal atoms crowd only each other, that a co-reactant's own O, N, halogen, Si, B, Al or Zn species crowd only each other (but for O beside a halide or oxide precursor), and that all the rest crowd each other. In DFT's layers those groups do crowd each other. The assumption stands in for a real layer's defects and for reactions on top of it, so the groups' amounts can add up to more than a real face holds. One further run has a single group. Where a layer was calculated in two cells, and its lone fragment binds more strongly in the wider one than in the narrower, that gain is left out, as is any smaller repulsion."}, "checks_against_measurements": ["This model missed our pass mark against published processes (70% of each outcome right, and temperatures within 50 K, better than guessing their median and 75% in order). So did an earlier version, whose cases guided its changes. It ran at its own doses, on flat faces, and is fitted to no case, but wasn't built blind to any. Growth counted, self-limited or not, at any temperature that the paper tried, unless one foreign solid stayed favoured. The figures are rev-vdW-DF2's. Its new cases are too few for a pass. Of 6 processes that grew the metal, it grew it in 3, but all of those are just old cases with one more dose. In 6 that grew an oxide or a nitride, it grew no metal, but nothing else either. For 7 precursors, its temperatures of decomposition were a mean 219 K from the published ones (42% of the absolute temperature; +162 K with its sign), or 120 K (23%; +40 K) if their carbon can become graphite, against 85 K for guessing their median. Many of the published ones are only upper bounds, and one is disputed. On the old cases, which are no test of the changes, it grew the metal in 19 of the 24 that did (RPBE in 4, and rev-vdW-DF2 in 2 if every adsorbate crowds every other), and wrongly in 3 of the 11 that didn't. It was off by 78 K (16%; +58 K) in 18 lowest reported temperatures of growth, against 47 K for guessing, and by 267 K (50%; +255 K) in 8 of decomposition, or 126 K (24%; +37 K) with graphite, against 86 K. Temperatures outside 50 to 650 °C count as those ends, and without graphite 9 of the 15 precursors didn't decompose below 650 °C. Most of the processes that grew the metal burn the ligands of Ru, Rh or Ir, and none confirms the model's growth from a chloride, or of a silicide or an aluminide.", "The model also missed our pass mark on published processes for Co, Cu, Ni, Pt, W and four nitrides, with no silicide or aluminide among them. They were listed beforehand, but the model was then changed after runs on closely related cycles, and a few weren't calculated. In rev-vdW-DF2 it grew the metal in 13 of 15 that did (7 if every adsorbate crowds every other, and 4 in RPBE), though two of those were only a Cu precursor's own decomposition. The count stayed at 13 until more of nitrogen's steps were added, which made it 14, but that came after these results had been seen, so the gain is no test. It grew the metal in just 2 of 12 more that had been set aside as poorer tests. It grew a conducting nitride in 2 of 10 that did, and only from 450 °C. Of 28 that gave an oxide, another nitride or nothing, it wrongly grew the conductor in 11 (4 with that crowding), and nothing in 14. With O₂ or O₃ as the only co-reactant, all 12 processes of Co, Cu, Ni and W really gave oxides, but it gave the metal in 7. It was off by a mean 122 K (23% of the absolute temperature; +89 K with its sign) in 11 lowest reported temperatures of growth, most of all on the nitrides, against 79 K for guessing their median. In 11 temperatures of decomposition, many only bounds and none on Cu or Ni, it was off by 264 K (51%; +264 K), or 135 K (26%; +84 K) with graphite, against 66 K. Those figures count as 650 °C the 2 that didn't grow below that, and the 7 that didn't decompose (1 with graphite).", "Against the tabulated enthalpies of 26 whole reactions of 12 precursors (halides, carbonyls and RuO₄), for each molecule of precursor, the mean absolute error was 1.57 eV (47% of the mean size) in rev-vdW-DF2, 1.59 (47%) in r²SCAN+rVV10, 1.94 (57%) in optB88-vdW and 1.76 (52%) in RPBE. Every one was too far uphill in every method, so the methods' spread doesn't show this error. VASP repeated three of them in all but RPBE, and was a further 0.05 to 0.36 eV uphill (2% to 13% of the error). In rev-vdW-DF2, 93 differences between them of over 0.3 eV (5.1 on average) were 15% off, and 95% had the right sign. So rev-vdW-DF2 missed our pass mark (0.5 eV and 15%). For 3 that burn two precursors' ligands, the mean absolute error was 5.53 eV (8.9% of the mean size) in rev-vdW-DF2, 4.46 (7.1%) in r²SCAN+rVV10, 5.67 (9.1%) in optB88-vdW and 4.88 (7.8%) in RPBE. So rev-vdW-DF2 missed our pass mark (the same).", "Against 15 barriers of small molecules on Ru, Rh, Ir and NiAl, derived from measurements (three are those of functionals that match molecular beams, one of them RPBE), the mean absolute error was 0.41 eV (46% of the mean size) in rev-vdW-DF2, 0.50 (55%) in r²SCAN+rVV10, 0.35 (39%) in optB88-vdW and 0.16 (18%) in RPBE. On average rev-vdW-DF2 put the 7 from the gas 0.56 eV (77%) too low, the 5 splittings on the surface 0.29 eV (31%) too low and the 3 recombinations 0.28 eV (22%) too high. In rev-vdW-DF2, 29 differences between them of over 0.2 eV (0.87 on average) were 58% off, and 86% had the right sign. So rev-vdW-DF2 missed our pass mark (0.2 eV and 25%, with differences under 50% off and 85% right in sign). RPBE met it. Trends between faces are barely tested. No measured case had a halogen, a precursor or a large ligand, or was on Mo or a silicide.", "Against 9 binding energies of H, O and small molecules on Ru, Rh and Ir, derived from measurements, the mean absolute error was 0.33 eV (29% of the mean size) in rev-vdW-DF2, 0.49 (43%) in r²SCAN+rVV10, 0.33 (29%) in optB88-vdW and 0.29 (25%) in RPBE. In rev-vdW-DF2, all of them were too strong. RPBE's error is mostly that of NH₃ and two alkanes, which it binds too weakly or not at all. In rev-vdW-DF2, 7 differences between them of over 0.2 eV (0.61 on average) were 25% off, and 100% had the right sign. So rev-vdW-DF2 missed our pass mark (0.2 eV and 25%, with differences under 50% off and 85% right in sign). Trends between faces are barely tested. No measured case had a halogen, a precursor or a large ligand, or was on Mo or a compound."], "this_network": {"fragments": 73, "steps": {"with a saddle": 85, "with no saddle on their lowest proposed path": 8, "with an estimated top": 6, "dropped, since a fragment of theirs falls apart by itself": 4, "left out for want of a value": 3}, "layers": 13, "left_out": ["ScCp2Cl* + H* → ScCp2* + HCl*", "SiCl* + H* → HCl* + Si*", "SiHCl* → SiCl* + H*"]}, "how_steps_are_given": "Each functional's list is the reaction energy and the barrier (electronic, in eV), and log10 of the rate constant per second at 200, 300 and 400 °C. All are for the bare face, and count from reactants that lie apart, so crowding changes them. A rate is the constant times each reactant's coverage, and a landing's is for one site at its dose's pressure. The bonds and the prefactor are rev-vdW-DF2's, and the prefactor goes with the electronic barrier at 300 °C. The lists of fastest steps rank only scissions, chosen transfers and desorption, and not additions or most other reverse steps, which may be faster.", "cycle": {"simulation": "rev-vdW-DF2's at 400 °C", "outcome": "no growth of ScSi, with solid SiC favoured", "route": "A closed route for one unit of film, which doesn't run at any useful rate. It's pieced together from the commonest steps in any of that simulation's cycles, with a preference for taking up a co-reactant and for ordinary by-products.", "net": {"reaction": "ScCp2Cl(g) + 8/3 SiH3Cl(g) → ScSi(s) + 1/6 SiCl4(g) + 2 CpH(g) + 3/2 SiCl2(g) + 3 H2(g)", "electronic energy, and free energy at 200, 300 and 400 °C with each gas at 1 bar, in eV": {"rev-vdW-DF2": [3.6, 1.67, 1.29, 0.91], "r²SCAN+rVV10": [4.4, 2.46, 2.09, 1.71], "optB88-vdW": [3.82, 1.89, 1.51, 1.13], "RPBE": [3.47, 1.54, 1.16, 0.78]}, "agreement": "The functionals agree on the sign at 300 °C, where they differ by up to 0.93 eV, or 61% of its mean size.", "by_other_methods": {"about": "Enthalpy at 298 K, partly from measurement. The gases and the solid's free atoms are in each method, in Gaussians, with rev-vdW-DF2's vibrations. The atoms condense by their elements' measured enthalpies of sublimation (CRC Handbook, 2000), and a compound forms from its elements in rev-vdW-DF2. It has no spin–orbit coupling, whose lowering of a heavy atom would put deposition further downhill. No rate or simulation uses it. Against the tabulated enthalpies of 12 reductions of gaseous halides and oxides by H₂, the mean absolute error was 0.46 eV (20% of the mean size) in ωB97M-V, 0.55 (23%) in ωB97M(2) and 0.35 (15%) in CCSD(T). So ωB97M-V missed our pass mark (0.5 eV and 15%). On the 26 reactions by which the slabs' methods were checked, the mean absolute error was 0.72 eV (21% of the mean size) in ωB97M-V, 0.85 (25%) in ωB97M(2) and 0.32 (9.4%) in CCSD(T). On the 3 that burn ligands, the mean absolute error was 1.68 eV (2.7% of the mean size) in ωB97M-V, 1.68 (2.7%) in ωB97M(2) and 0.32 (2.1%) in CCSD(T) (on the 1 that gave a value). No scored case had Rh or Ir.", "enthalpy_at_25_°C_eV": {"CCSD(T)": 4.08, "ωB97M-V": 3.74, "ωB97M(2)": 3.99}}}, "doses": [{"dose": "ScCp2Cl", "sum": "ScCp2Cl(g) + Si* → ScSi(s) + 2 cyclo[CCCCHCH]* + 3 H2(g) + Cl*", "steps": [{"step": "ScCp2Cl(g) → ScCp2Cl*", "rev-vdW-DF2": [-2.46, 0.0, 2.9, 3.7, 3.7], "r²SCAN+rVV10": [-2.55, 0.0, 2.2, 3.5, 3.7], "optB88-vdW": [-2.58, 0.0, 2.3, 3.5, 3.7], "RPBE": [-0.65, 0.0, 3.7, 3.7, 3.2]}, {"step": "ScCp2Cl* → Sc(cyclo[CCHCHCHCH])CpCl* + H*", "rev-vdW-DF2": [-0.56, 0.63, 7.9, 8.8, 9.5], "r²SCAN+rVV10": [-0.61, 0.66, 7.6, 8.6, 9.3], "optB88-vdW": [-0.59, 0.66, 7.7, 8.6, 9.3], "RPBE": [-0.43, 0.74, 6.8, 7.9, 8.7], "bonds_at_the_saddle": "C–H 1.62 Å", "log10_prefactor": 14.4}, {"step": "Sc(cyclo[CCHCHCHCH])CpCl* → ScCpCl* + cyclo[CCHCHCHCH]*", "note": "Its top is the highest of several saddles.", "rev-vdW-DF2": [0.98, 1.24, 0.2, 2.5, 4.1], "r²SCAN+rVV10": [1.0, 1.41, -1.6, 1.0, 2.8], "optB88-vdW": [0.93, 1.18, 0.8, 3.0, 4.5], "RPBE": [0.63, 0.96, 3.2, 4.9, 6.2], "bonds_at_the_saddle": "Sc–C 3.30 Å", "log10_prefactor": 13.4}, {"step": "ScCpCl* → Sc(Cp)* + Cl*", "rev-vdW-DF2": [0.78, 0.86, 3.7, 5.4, 6.5], "r²SCAN+rVV10": [0.78, 0.85, 3.8, 5.4, 6.6], "optB88-vdW": [0.78, 0.85, 3.9, 5.5, 6.6], "RPBE": [0.68, 0.68, 6.1, 7.4, 8.2], "bonds_at_the_saddle": "Sc–Cl 3.87 Å", "log10_prefactor": 13.0}, {"step": "Sc(Cp)* → Sc(cyclo[CCHCHCHCH])* + H*", "rev-vdW-DF2": [-0.16, 0.82, 5.8, 7.0, 7.9], "r²SCAN+rVV10": [-0.2, 0.93, 4.6, 6.1, 7.1], "optB88-vdW": [-0.19, 0.86, 5.4, 6.7, 7.6], "RPBE": [0.0, 0.94, 4.5, 6.0, 7.0], "bonds_at_the_saddle": "C–H 1.70 Å", "log10_prefactor": 14.2}, {"step": "Sc(cyclo[CCHCHCHCH])* → Sc* + cyclo[CCHCHCHCH]*", "note": "Its top is the highest of several saddles.", "rev-vdW-DF2": [1.41, 1.74, -5.9, -2.7, -0.4], "r²SCAN+rVV10": [1.65, 2.02, -8.8, -5.1, -2.4], "optB88-vdW": [1.35, 1.67, -5.1, -2.0, 0.2], "RPBE": [1.32, 1.77, -6.2, -2.9, -0.6], "bonds_at_the_saddle": "Sc–C 3.93 Å", "log10_prefactor": 12.6}, {"step": "cyclo[CCHCHCHCH]* → cyclo[CCCHCHCH]* + H*", "times": "2", "rev-vdW-DF2": [0.13, 1.21, 2.5, 4.4, 5.8], "r²SCAN+rVV10": [0.09, 1.25, 2.1, 4.1, 5.5], "optB88-vdW": [0.15, 1.26, 2.0, 4.0, 5.4], "RPBE": [0.4, 1.56, -1.2, 1.3, 3.1], "bonds_at_the_saddle": "C–H 1.82 Å", "log10_prefactor": 15.0}, {"step": "cyclo[CCCHCHCH]* → cyclo[CCCCHCH]* + H*", "times": "2", "rev-vdW-DF2": [0.27, 1.38, -0.9, 1.5, 3.1], "r²SCAN+rVV10": [0.25, 1.43, -1.4, 1.0, 2.8], "optB88-vdW": [0.2, 1.38, -0.9, 1.5, 3.1], "RPBE": [0.27, 1.43, -1.4, 1.0, 2.7], "bonds_at_the_saddle": "C–H 1.66 Å", "log10_prefactor": 13.6}, {"step": "2 H* → H2*", "times": "3", "rev-vdW-DF2": [0.55, 1.13, 2.1, 4.2, 5.7], "r²SCAN+rVV10": [0.62, 1.21, 1.3, 3.5, 5.1], "optB88-vdW": [0.6, 1.19, 1.5, 3.7, 5.2], "RPBE": [0.55, 1.19, 1.5, 3.7, 5.2], "bonds_at_the_saddle": "H–H 1.36 Å", "log10_prefactor": 14.1}, {"step": "H2* → H2(g)", "times": "3", "rev-vdW-DF2": [0.22, 0.22, 11.9, 12.1, 12.3], "r²SCAN+rVV10": [0.24, 0.24, 11.7, 11.9, 12.1], "optB88-vdW": [0.22, 0.22, 11.8, 12.1, 12.2], "RPBE": [0.05, 0.05, 13.0, 13.1, 13.1], "log10_prefactor": 14.0}, {"step": "Sc* → Sc(s)", "reaction_energy_eV": {"rev-vdW-DF2": -1.38, "r²SCAN+rVV10": -1.45, "optB88-vdW": -1.35, "RPBE": -1.39}}, {"step": "Sc(s) + Si* → ScSi(s)", "reaction_energy_eV": {"rev-vdW-DF2": -1.31, "r²SCAN+rVV10": -1.31, "optB88-vdW": -1.24, "RPBE": -1.1}}]}, {"dose": "SiH3Cl", "sum": "2 cyclo[CCCCHCH]* + 8/3 SiH3Cl(g) + Cl* → 1/6 SiCl4(g) + 2 CpH(g) + 3/2 SiCl2(g) + Si*", "steps": [{"step": "SiH3Cl(g) → SiH3Cl*", "times": "8/3", "rev-vdW-DF2": [-1.24, 0.0, 5.0, 5.0, 4.9], "r²SCAN+rVV10": [-1.3, 0.0, 5.0, 5.0, 4.9], "optB88-vdW": [-1.2, 0.0, 5.0, 5.0, 4.9], "RPBE": [-0.63, 0.0, 5.0, 5.0, 4.9]}, {"step": "SiH3Cl* → SiH3* + Cl*, with no saddle by assumption", "times": "8/3", "note": "Many starts of SiH3Cl* fell apart as they relaxed on the learned potential PET-MAD, so the simulation lets it split and rejoin with no saddle, beside any path that has one. DFT didn't test that.", "reaction_energy_eV": {"rev-vdW-DF2": -1.53, "r²SCAN+rVV10": -1.62, "optB88-vdW": -1.69, "RPBE": -1.59}}, {"step": "SiH3* → SiH2* + H*", "times": "8/3", "rev-vdW-DF2": [-0.17, 0.23, 10.7, 10.9, 11.1], "r²SCAN+rVV10": [-0.18, 0.24, 10.5, 10.8, 11.0], "optB88-vdW": [-0.1, 0.31, 9.8, 10.2, 10.5], "RPBE": [-0.03, 0.41, 8.7, 9.3, 9.7], "bonds_at_the_saddle": "Si–H 1.97 Å", "log10_prefactor": 12.9}, {"step": "SiH2* → SiH* + H*", "times": "8/3", "rev-vdW-DF2": [-0.46, 0.2, 11.2, 11.6, 11.8], "r²SCAN+rVV10": [-0.52, 0.22, 11.0, 11.4, 11.7], "optB88-vdW": [-0.5, 0.22, 11.1, 11.5, 11.7], "RPBE": [-0.5, 0.22, 11.0, 11.4, 11.7], "bonds_at_the_saddle": "Si–H 2.05 Å", "log10_prefactor": 13.3}, {"step": "SiH* → Si* + H*", "times": "8/3", "rev-vdW-DF2": [-0.17, 0.4, 9.0, 9.7, 10.2], "r²SCAN+rVV10": [-0.24, 0.42, 8.8, 9.5, 10.1], "optB88-vdW": [-0.21, 0.41, 8.9, 9.6, 10.1], "RPBE": [-0.25, 0.41, 8.9, 9.6, 10.2], "bonds_at_the_saddle": "Si–H 2.40 Å", "log10_prefactor": 13.2}, {"step": "cyclo[CCCCHCH]* + H* → cyclo[CCCHCHCH]*", "times": "2", "rev-vdW-DF2": [-0.27, 1.11, 0.7, 2.8, 4.3], "r²SCAN+rVV10": [-0.25, 1.17, 0.1, 2.3, 3.8], "optB88-vdW": [-0.2, 1.18, 0.0, 2.2, 3.7], "RPBE": [-0.27, 1.17, 0.2, 2.3, 3.9], "bonds_at_the_saddle": "C–H 1.66 Å", "log10_prefactor": 12.6}, {"step": "cyclo[CCCHCHCH]* + H* → cyclo[CCHCHCHCH]*", "times": "2", "rev-vdW-DF2": [-0.13, 1.08, 1.9, 3.9, 5.3], "r²SCAN+rVV10": [-0.09, 1.16, 1.1, 3.2, 4.7], "optB88-vdW": [-0.15, 1.11, 1.6, 3.7, 5.1], "RPBE": [-0.4, 1.15, 1.1, 3.2, 4.7], "bonds_at_the_saddle": "C–H 1.82 Å", "log10_prefactor": 13.4}, {"step": "cyclo[CCHCHCHCH]* + H* → (Cp)*", "times": "2", "rev-vdW-DF2": [-0.44, 1.13, 1.2, 3.3, 4.8], "r²SCAN+rVV10": [-0.42, 1.24, 0.0, 2.3, 3.9], "optB88-vdW": [-0.38, 1.25, 0.0, 2.3, 3.9], "RPBE": [-0.47, 1.26, -0.1, 2.2, 3.8], "bonds_at_the_saddle": "C–H 1.59 Å", "log10_prefactor": 13.2}, {"step": "(Cp)* + H* → CpH*", "times": "2", "rev-vdW-DF2": [0.98, 1.2, 0.1, 2.3, 3.9], "r²SCAN+rVV10": [1.05, 1.3, -1.0, 1.4, 3.1], "optB88-vdW": [1.03, 1.28, -0.8, 1.6, 3.3], "RPBE": [1.17, 1.3, -1.0, 1.5, 3.2], "bonds_at_the_saddle": "C–H 1.38 Å", "log10_prefactor": 12.9}, {"step": "CpH* → CpH(g)", "times": "2", "rev-vdW-DF2": [1.43, 1.43, 1.7, 4.3, 6.1], "r²SCAN+rVV10": [1.5, 1.5, 0.9, 3.7, 5.6], "optB88-vdW": [1.49, 1.49, 1.0, 3.8, 5.7], "RPBE": [0.31, 0.31, 13.0, 13.1, 13.1], "log10_prefactor": 16.9}, {"step": "Cl* + Si* → SiCl*", "times": "5/3", "rev-vdW-DF2": [1.16, 1.19, -0.1, 2.1, 3.6], "r²SCAN+rVV10": [1.39, 1.39, -2.0, 0.5, 2.3], "optB88-vdW": [1.19, 1.19, -0.2, 2.0, 3.6], "RPBE": [1.32, 1.32, -1.2, 1.2, 2.9], "bonds_at_the_saddle": "Si–Cl 3.17 Å", "log10_prefactor": 12.5}, {"step": "SiCl* + Cl* → SiCl2*", "times": "5/3", "rev-vdW-DF2": [1.14, 1.16, 0.0, 2.2, 3.7], "r²SCAN+rVV10": [1.32, 1.34, -1.8, 0.7, 2.4], "optB88-vdW": [1.2, 1.21, -0.4, 1.8, 3.4], "RPBE": [1.27, 1.27, -1.0, 1.3, 3.0], "bonds_at_the_saddle": "Si–Cl 2.60 Å", "log10_prefactor": 12.4}, {"step": "SiCl2* + Cl* → SiCl3*", "times": "1/6", "rev-vdW-DF2": [1.28, 1.28, -1.2, 1.2, 2.8], "r²SCAN+rVV10": [1.3, 1.31, -1.5, 0.9, 2.6], "optB88-vdW": [1.31, 1.31, -1.5, 0.9, 2.6], "RPBE": [1.18, 1.19, -0.2, 2.0, 3.6], "bonds_at_the_saddle": "Cl–Si 2.56 Å", "log10_prefactor": 12.5}, {"step": "SiCl3* + Cl* → SiCl4(g)", "times": "1/6", "note": "No minimum was found for SiCl4*, whose pieces stand for it.", "rev-vdW-DF2": [4.11, 4.11, -28.2, -20.8, -15.5], "r²SCAN+rVV10": [4.1, 4.1, -28.2, -20.7, -15.5], "optB88-vdW": [4.31, 4.31, -30.4, -22.5, -17.0], "RPBE": [3.07, 3.07, -17.2, -11.6, -7.8], "log10_prefactor": 15.4}, {"step": "SiCl2* → SiCl2(g)", "times": "3/2", "rev-vdW-DF2": [3.24, 3.24, -17.0, -11.2, -7.1], "r²SCAN+rVV10": [3.43, 3.43, -19.1, -12.9, -8.6], "optB88-vdW": [3.29, 3.29, -17.5, -11.6, -7.5], "RPBE": [2.38, 2.38, -7.9, -3.7, -0.7], "log10_prefactor": 17.3}]}]}, "competing_reactions": {"fastest_steps_of_each_reactant_and_ligand": {"ScCp2Cl*": [{"step": "ScCp2Cl* → ScCpCl* + (Cp)*", "note": "Its top is the highest of several saddles.", "rev-vdW-DF2": [-0.01, 0.37, 9.8, 10.4, 10.9], "r²SCAN+rVV10": [-0.04, 0.37, 9.7, 10.3, 10.8], "optB88-vdW": [-0.04, 0.32, 10.3, 10.8, 11.2], "RPBE": [-0.26, 0.25, 10.9, 11.4, 11.7], "bonds_at_the_saddle": "Sc–C 2.54 Å", "log10_prefactor": 13.6}, {"step": "ScCp2Cl* → ScCp2* + Cl*", "rev-vdW-DF2": [-0.1, 0.27, 9.8, 10.3, 10.6], "r²SCAN+rVV10": [-0.07, 0.3, 9.6, 10.1, 10.5], "optB88-vdW": [-0.07, 0.26, 9.9, 10.4, 10.7], "RPBE": [-0.18, 0.2, 10.6, 11.0, 11.2], "bonds_at_the_saddle": "Sc–Cl 3.53 Å", "log10_prefactor": 12.7}, {"step": "ScCp2Cl* → Sc(cyclo[CCHCHCHCH])CpCl* + H*", "values": "as above"}, {"step": "ScCp2Cl* → ScCp2Cl(g)", "rev-vdW-DF2": [2.46, 2.46, -7.5, -3.0, 0.1], "r²SCAN+rVV10": [2.55, 2.55, -8.5, -3.8, -0.6], "optB88-vdW": [2.58, 2.58, -8.8, -4.0, -0.8], "RPBE": [0.65, 0.65, 11.7, 12.9, 13.1], "log10_prefactor": 18.6}], "SiH3Cl*": [{"step": "SiH3Cl* → SiH3* + Cl*", "note": "Its lowest proposed path had no saddle. Any further barrier is the height of a pose on that path over the lowest one.", "rev-vdW-DF2": [-1.53, 0.0, 13.0, 13.1, 13.1], "r²SCAN+rVV10": [-1.62, 0.0, 13.0, 13.1, 13.1], "optB88-vdW": [-1.69, 0.0, 13.0, 13.1, 13.1], "RPBE": [-1.59, 0.0, 13.0, 13.1, 13.1], "log10_prefactor": 13.1}, {"step": "SiH3Cl* → SiH2Cl* + H*", "note": "Its top isn't a converged saddle, but is held where a learned potential's was.", "rev-vdW-DF2": [-0.59, 8.9, 9.6, 10.1], "r²SCAN+rVV10": [-0.54, 0.45, 8.4, 9.2, 9.7], "optB88-vdW": [-0.71, 0.4, 8.9, 9.5, 10.0], "RPBE": [-0.47, 0.49, 7.9, 8.8, 9.4], "log10_prefactor": 13.1}, {"step": "SiH3Cl* → SiH3Cl(g)", "rev-vdW-DF2": [1.24, 1.24, 2.7, 5.1, 6.7], "r²SCAN+rVV10": [1.3, 1.3, 2.1, 4.6, 6.3], "optB88-vdW": [1.2, 1.2, 3.2, 5.5, 7.0], "RPBE": [0.63, 0.63, 9.2, 10.4, 11.3], "log10_prefactor": 16.0}], "(Cp)*": [{"step": "(Cp)* → cyclo[CCHCHCHCH]* + H*", "rev-vdW-DF2": [0.44, 1.57, -2.5, 0.2, 2.0], "r²SCAN+rVV10": [0.42, 1.66, -3.5, -0.7, 1.3], "optB88-vdW": [0.38, 1.62, -3.1, -0.3, 1.6], "RPBE": [0.47, 1.72, -4.1, -1.2, 0.8], "bonds_at_the_saddle": "C–H 1.59 Å", "log10_prefactor": 13.9}]}, "the_precursor_alone": {"about": "One dose and purge of the precursor on the clean face at 400 °C, in rev-vdW-DF2's simulation.", "gases_given_off_less_taken_up_per_nm2": {"H2(g)": 3.8, "ScCp2Cl(g)": -1.4}, "left_on_each_nm2": {"cyclo[CCCCHCH]*": 2.3, "ScCl3*": 0.47, "Sc(cyclo[CCHCHCHCH])*": 0.21, "C2*": 0.098, "CHCC*": 0.093, "Sc(cyclo[CCHCHCHCH])(Cp)*": 0.092}, "one_of_its_routes": "ScCp2Cl(g) → 2/3 Sc(cyclo[CCHCHCHCH])* + 1/3 ScCl3* + 4/3 cyclo[CCCCHCH]* + 7/3 H2(g)", "steps": [{"step": "ScCp2Cl(g) → ScCp2Cl*", "values": "as above"}, {"step": "ScCp2Cl* → Sc(cyclo[CCHCHCHCH])CpCl* + H*", "times": "4/3", "values": "as above"}, {"step": "Sc(cyclo[CCHCHCHCH])CpCl* → ScCpCl* + cyclo[CCHCHCHCH]*", "times": "4/3", "values": "as above"}, {"step": "ScCpCl* → Sc(Cp)* + Cl*", "times": "2/3", "values": "as above"}, {"step": "ScCpCl* → ScCl* + (Cp)*", "times": "1/3", "rev-vdW-DF2": [1.01, 1.55, -2.9, 0.0, 2.1], "r²SCAN+rVV10": [1.08, 1.61, -3.5, -0.5, 1.6], "optB88-vdW": [0.98, 1.49, -2.2, 0.6, 2.6], "RPBE": [0.96, 1.52, -2.5, 0.3, 2.3], "bonds_at_the_saddle": "Sc–C 3.55 Å", "log10_prefactor": 13.7}, {"step": "ScCpCl* + (Cp)* → ScCp2Cl*", "times": "1/3", "note": "Its top is the highest of several saddles.", "rev-vdW-DF2": [0.01, 0.38, 8.7, 9.4, 9.8], "r²SCAN+rVV10": [0.04, 0.41, 8.3, 9.1, 9.6], "optB88-vdW": [0.04, 0.35, 9.0, 9.6, 10.1], "RPBE": [0.26, 0.52, 7.2, 8.2, 8.8], "bonds_at_the_saddle": "Sc–C 2.54 Å", "log10_prefactor": 12.7}, {"step": "Sc(Cp)* → Sc(cyclo[CCHCHCHCH])* + H*", "times": "2/3", "values": "as above"}, {"step": "cyclo[CCHCHCHCH]* → cyclo[CCCHCHCH]* + H*", "times": "4/3", "values": "as above"}, {"step": "cyclo[CCCHCHCH]* → cyclo[CCCCHCH]* + H*", "times": "4/3", "values": "as above"}, {"step": "ScCl* + Cl* → ScCl2*", "times": "1/3", "note": "Its lowest proposed path had no saddle. Any further barrier is the height of a pose on that path over the lowest one.", "rev-vdW-DF2": [-0.8, 0.13, 11.8, 12.1, 12.4], "r²SCAN+rVV10": [-0.85, 0.13, 11.8, 12.1, 12.3], "optB88-vdW": [-0.8, 0.13, 11.8, 12.1, 12.4], "RPBE": [-0.77, 0.16, 11.4, 11.8, 12.1], "log10_prefactor": 13.3}, {"step": "ScCl2* + Cl* → ScCl3*", "times": "1/3", "rev-vdW-DF2": [-0.64, 0.15, 10.7, 10.9, 11.1], "r²SCAN+rVV10": [-0.55, 0.2, 10.1, 10.5, 10.8], "optB88-vdW": [-0.62, 0.14, 10.8, 11.0, 11.2], "RPBE": [-0.51, 0.22, 9.9, 10.3, 10.6], "bonds_at_the_saddle": "Sc–Cl 3.71 Å", "log10_prefactor": 12.2}, {"step": "2 H* → H2*", "times": "7/3", "values": "as above"}, {"step": "H2* → H2(g)", "times": "7/3", "values": "as above"}]}, "by_thermodynamics": {"about": "Each reactant's most favourable overall reaction by itself or with the film, whatever its rate, among the calculated solids and this network's gases, by rev-vdW-DF2's free energy at 300 °C.", "ScCp2Cl": {"reaction": "13/3 ScSi(s) + ScCp2Cl(g) → 1/3 ScCl3(s) + 5 ScH2(s) + 13/3 SiC(s) + 17/3 C(s)", "electronic energy, and free energy at 200, 300 and 400 °C with each gas at 1 bar, in eV": {"rev-vdW-DF2": [-5.73, -4.86, -4.49, -4.12], "r²SCAN+rVV10": [-6.31, -5.44, -5.07, -4.7], "optB88-vdW": [-6.46, -5.58, -5.22, -4.85], "RPBE": [-1.41, -0.53, -0.17, 0.2]}, "agreement": "The functionals agree on the sign at 300 °C, where they differ by up to 5.05 eV, or 135% of its mean size."}, "SiH3Cl": {"reaction": "1/3 ScSi(s) + SiH3Cl(g) → 1/3 ScCl3(s) + 4/3 Si(s) + 3/2 H2(g)", "electronic energy, and free energy at 200, 300 and 400 °C with each gas at 1 bar, in eV": {"rev-vdW-DF2": [-1.14, -1.25, -1.26, -1.28], "r²SCAN+rVV10": [-1.18, -1.29, -1.3, -1.32], "optB88-vdW": [-1.24, -1.34, -1.36, -1.38], "RPBE": [-0.63, -0.74, -0.75, -0.77]}, "agreement": "The functionals agree on the sign at 300 °C, where they differ by up to 0.61 eV, or 52% of its mean size."}}, "decomposition_in_the_gas": {"method": "Single points in Gaussian bases in our DFT code, on PBE0-D3(BJ) structures, for the single steps that a search with the learned potential OrbMol-v2 found likeliest. Saddles have transition-state theory's rates, and bonds that break without one a ceiling, from rejoining at every collision. The rates are for 10 Pa of the vapour in 100 Pa of N2, and are forward ones alone, so less is lost where the products rejoin. Surfaces, chains and routes of several steps aren't counted, and can be far faster. Against 5 measured rates of silanes' and aluminium alkyls' eliminations at high pressure, the rates were off by a mean factor of 18.1 in ωB97M-V, 19.8 in PBE0-D3(BJ) and 86.0 in r²SCAN-D4. As free-energy barriers, in ωB97M-V, 8 differences between them of over 0.2 eV (0.68 on average) were 29% off, and 100% had the right sign. So ωB97M-V missed our pass mark (tenfold, with differences under 50% off and 85% right in sign). No transition metal's rate was checked, nor the slowing at low pressure. These rates aren't in the simulation.", "ScCp2Cl": {"fastest_at_400_°C": "ScCp2Cl → ScCpCl + Cp", "log10 of a ceiling on the calculated channels' forward rate per second at 200, 300 and 400 °C": {"ωB97M-V": [-24.9, -15.9, -10.5], "PBE0-D3(BJ)": [-24.1, -15.6, -10.2], "r²SCAN-D4": [-23.8, -15.5, -10.1], "ωB97M(2)": [-27.9, -18.3, -12.4], "CCSD(T)": [-27.6, -18.1, -12.3]}, "notes_on_the_results": {"doubts": ["The splitting of Sc2Cp4Cl2 isn't counted as decomposition. In ωB97M-V, under 0.1% of the formula units in 10 Pa are single ScCp2Cl at 100 °C, and 99.9% at 400 °C. The total lacks their reactions with each other, and the oligomers' own channels."]}}, "SiH3Cl": {"fastest_at_400_°C": "SiH3Cl → SiHCl + H2", "log10 of the calculated channels' forward rate per second at 200, 300 and 400 °C": {"ωB97M-V": [-16.1, -11.2, -7.7], "PBE0-D3(BJ)": [-14.9, -10.2, -6.9], "r²SCAN-D4": [-14.4, -9.8, -6.6], "ωB97M(2)": [-17.2, -12.1, -8.5], "CCSD(T)": [-16.5, -11.5, -8.0]}}}}, "simulated_growth": {"about": "Simulated every 25 °C. Growth is the metal's atoms a nm² in the last cycle, and counts from 0.15. It's unlimited, as in chemical vapour deposition, if it's over 30 or if a dose of the precursor by itself still deposits over a quarter as much after 200 to 1,900 s of it, on the shared steps, which lack any traps or routes that this cycle's add. That deposit may then still be changing, by tenfold or more. What one reactant deposits otherwise is named at about that share, and etching is a net loss of the metal. Such rates assume an endless supply of gas. Self-limited growth needn't be saturated, since the cycle may clear the residues that stop a reactant by itself. A window is where growth is self-limited, the metal's share of the deposit is within 9 at.% of the film's, the precursor doesn't go on depositing with its residues, and no foreign solid is named. One is named only if it's favoured at the end of every dose (in unlimited growth, of the precursor's), among the elements and the incomplete set of compounds, nearly all binary, that were calculated. The face also has to hold over one atom a nm² of each of its foreign elements, even if only in whole ligands, so a solid may be favoured within a window too. Of several, the one that gains most for each of its atoms is named, though another may be more stable. All four functionals put every checked deposition from a halide, a carbonyl or RuO4 too far uphill, by about half of its enthalpy's mean size, so a lack of growth, or etching, may be false even where they agree.", "doubt": "The precursor's carbon has no sink in the model's main runs, so any that stays shuts the face, and limits the growth by assumption. A lack of deposition by the precursor alone, or a window's upper end, is therefore no sign that it's stable. In the other limit, if its carbon can also become graphite with no barrier, which may be too easy, the precursor alone first goes on depositing at 400 °C in rev-vdW-DF2. Only bare C atoms and chains become graphite, so any other fragments can jam the face, and delay that by over 100 K. Near or below the simulated amounts of Cl*, DFT's layers rebuild the face or react, so their saturation is unsure, and a real face may go on reacting.", "rev-vdW-DF2": {"outcomes": {"50 to 150 °C": "no growth of ScSi, with solid ScCl3 favoured", "175 to 325 °C": "no growth of ScSi", "350 to 650 °C": "no growth of ScSi, with solid SiC favoured"}, "°C": [100, 150, 200, 250, 300, 350, 400], "Sc in a cycle": [0, 0, 0, 0, 0, 0, 0], "Si in a cycle": [0, 0, 0, 0, 0, 0, 0], "Sc from the precursor alone, with no sink for its carbon": [0, 0, 0, 0, 0, 0.021, 0], "Sc from the precursor alone, if its residues can form solids, and its carbon graphite, with no barrier": [0, 0, 0, 0, 0, 0.03, 0.17], "C left in broken ligands by its first dose": [9.2, 9.1, 9.5, 9.7, 9.7, 10, 14], "at_400_°C_where_the_cycles_give_no_growth": {"left_on_each_nm2": {"Si*": 21, "Cl*": 2.6, "cyclo[CCCCHCH]*": 1.9, "C2*": 0.28}, "most_limiting_step": "None was confirmed. Making Sc(cyclo[CCHCHCHCH])* → Sc* + cyclo[CCHCHCHCH]* ten times faster both ways raises the growth a few cycles later from 1.2e-06 to 6.8e-06, the most of 20 tried that pile up no residue, but that gain fades. Over the last 20 of 200 more cycles the mean growth is 9.9e-05 with that haste, and 6.6e-05 without. No other step was followed so long."}}, "r²SCAN+rVV10": {"outcomes": {"50 to 150 °C": "no growth of ScSi, with solid ScCl3 favoured", "175 to 350 °C": "no growth of ScSi", "375 to 650 °C": "no growth of ScSi, with solid SiC favoured"}, "°C": [100, 150, 200, 250, 300, 350, 400], "Sc in a cycle": [0, 0, 0, 0, 0, 0, 0], "Si in a cycle": [0, 0, 0, 0, 0, 0, 0], "Sc from the precursor alone, with no sink for its carbon": [0, 0, 0, 0, 0, 0, 0.012], "Sc from the precursor alone, if its residues can form solids, and its carbon graphite, with no barrier": [0, 0, 0, 0, 0, 0, 0.043], "C left in broken ligands by its first dose": [9.5, 9.1, 9.5, 9.7, 9.7, 10, 13], "at_400_°C_where_the_cycles_give_no_growth": {"left_on_each_nm2": {"Si*": 20, "Cl*": 5.2, "cyclo[CCCCHCH]*": 0.78, "CHCC*": 0.074}, "most_limiting_step": "Sc(cyclo[CCHCHCHCH])* → Sc* + cyclo[CCHCHCHCH]*, in the dose and purge of ScCp2Cl. Its barrier on the bare face is 2.02 eV. Made ten times faster both ways, it raises the growth a few cycles later from 2.4e-08 to 2.3e-07, the most of 29 tried that pile up no residue. Over the last 20 of 200 more cycles the mean growth is 1.4e-06 with that haste, and 1.5e-07 without. It makes a bare adatom, which real growth may not need."}}, "optB88-vdW": {"outcomes": {"50 to 200 °C": "no growth of ScSi, with solid ScCl3 favoured", "225 to 325 °C": "no growth of ScSi", "350 to 650 °C": "no growth of ScSi, with solid SiC favoured"}, "°C": [100, 150, 200, 250, 300, 350, 400], "Sc in a cycle": [0, 0, 0, 0, 0, 0, 0], "Si in a cycle": [0, 0, 0, 0, 0, 0, 0], "Sc from the precursor alone, with no sink for its carbon": [0, 0, 0, 0, 0, 0.012, 0], "Sc from the precursor alone, if its residues can form solids, and its carbon graphite, with no barrier": [0, 0, 0, 0, 0, 0.031, 0.11], "C left in broken ligands by its first dose": [9.4, 9.1, 9.5, 9.7, 9.8, 10, 14], "at_400_°C_where_the_cycles_give_no_growth": {"left_on_each_nm2": {"Si*": 19, "cyclo[CCCCHCH]*": 2.2, "Cl*": 1.5, "C2*": 0.52}, "most_limiting_step": "Cl* + H* → HCl(g), in the dose and purge of SiH3Cl. Its barrier on the bare face is 3.08 eV. Made ten times faster both ways, it raises the growth a few cycles later from 1.4e-08 to 3.4e-07, the most of 23 tried that pile up no residue. Over the last 20 of 200 more cycles the mean growth is 2.9e-05 with that haste, and 3.1e-07 without."}}, "RPBE": {"outcomes": {"50 to 525 °C": "no growth of ScSi", "550 to 650 °C": "no growth of ScSi, with solid SiC favoured"}, "°C": [100, 150, 200, 250, 300, 350, 400], "Sc in a cycle": [0, 0, 0, 0, 0, 0, 0], "Si in a cycle": [0, 0, 0, 0, 0, 0, 0], "Sc from the precursor alone, with no sink for its carbon": [0, 0, 0, 0, 0.0061, 0, 0], "Sc from the precursor alone, if its residues can form solids, and its carbon graphite, with no barrier": [0, 0, 0, 0, 0.011, 0.02, 0.017], "still_changing_in_the_last_cycle": "625 °C", "C left in broken ligands by its first dose": [2.7, 0.76, 2.5, 2.6, 2.3, 2.1, 1.8], "at_400_°C_where_the_cycles_give_no_growth": {"left_on_each_nm2": {"Si*": 19, "Cl*": 4.0, "C2*": 0.13}}}, "rev-vdW-DF2, if every adsorbate crowds every other": {"50 to 150 °C": "no growth of ScSi, with solid ScCl3 favoured", "175 to 650 °C": "no growth of ScSi"}, "rev-vdW-DF2, if a metal atom can join or leave the film with one halogen, as at a kink": {"50 to 150 °C": "no growth of ScSi, with solid ScCl3 favoured", "175 to 325 °C": "no growth of ScSi", "350 to 650 °C": "no growth of ScSi, with solid SiC favoured"}}, "one_simulated_cycle": {"about": "Cycle 100 of rev-vdW-DF2's simulation at 400 °C, on each nm². Only the largest amounts are given.", "doses": [{"dose": "ScCp2Cl", "gases_given_off_less_taken_up": {}, "left_after_its_purge": {"Si*": 21, "Cl*": 2.6, "cyclo[CCCCHCH]*": 1.9, "C2*": 0.28, "CHCC*": 0.21}, "change_in_solids": {}}, {"dose": "SiH3Cl", "gases_given_off_less_taken_up": {}, "left_after_its_purge": {"Si*": 21, "Cl*": 2.6, "cyclo[CCCCHCH]*": 1.9, "C2*": 0.28, "CHCC*": 0.21}, "change_in_solids": {}}]}, "simulated_window_up_to_400_°C": {"rev-vdW-DF2": "none", "r²SCAN+rVV10": "none", "optB88-vdW": "none", "RPBE": "none", "agreement": "No functional has one.", "rev-vdW-DF2, if every adsorbate crowds every other": "none", "rev-vdW-DF2, if the steps whose tops weren't found have no barrier": "none", "rev-vdW-DF2, if a metal atom can join or leave the film with one halogen, as at a kink": "none"}}